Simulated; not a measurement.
{"formula": "La3Cu2Si3", "space_group": "Cmcm", "property": "optical response and colour of a metal", "method": {"name": "r²SCAN", "program": "dft", "known_error": "In our tests on 21 metals, its reflectance near 633 nm missed the measured one by 4 percentage points in the median, but by 19 to 28 in copper, TiN and AuAl₂, and in an earlier test by 38 in VN."}, "notes": ["The spectrum is that of independent particles, without local fields or spin–orbit coupling. The free electrons' damping isn't calculated, but taken as 0.1 eV. The transitions between bands are smeared by 0.1 eV, and their lifetimes, which would smooth peaks and dips, are left out.", "A reflectance is a flat surface's at normal incidence, and the colour is that of its mirror reflection in daylight. They and ε are means over polarisations. The film is free-standing and has that mean ε, and the sunlight is AM1.5G. The sphere is far smaller than the wavelength, and a value for a range is a mean over photon energy.", "r²SCAN puts the filled d bands of Cu too high, so any transitions from them begin too low, in a true metal by some tenths of an eV. r²SCAN misplaces the f levels of La, so the transitions from or to them are unreliable.", "The lowest plasmon is taken as the first energy at which ε₁ rises through zero with an ε₂ under 2, or under 5 if that zero is sharp. The strongest peak of energy loss can lie far higher. Over 8 eV ε₁ often grazes zero, so the plasmon can be many eV wide, and another zero could have counted. Its energy hasn't been tested against measurement."], "structure": {"cell": {"a": 4.22, "b": 11.069, "c": 15.458}, "sites": [["La", "4c", 0, 0.0613, 0.25], ["La", "8f", 0, 0.3534, 0.0952], ["Cu", "8f", 0, 0.3581, 0.6156], ["Si", "4c", 0, 0.7719, 0.25], ["Si", "8f", 0, 0.0766, 0.0539]], "relaxed_in": "r²SCAN", "starting_structure": "a calculated one from the Alexandria database"}, "values": {"unscreened_plasma_energy_of_free_electrons_eV": 1.95, "least_unscreened_plasma_energy_over_polarisations_eV": 1.41, "polarisation_of_plasmon_and_onset": "along c", "lowest_plasmon_eV": 13.47, "interband_onset_eV": null, "reflectance_percent": {"450 nm": 43, "550 nm": 46, "633 nm": 50, "650 nm": 50}, "permittivity_at_633_nm": {"ε1": 2.5, "ε2": 18}, "interband_ε2": {"0.5 eV": 46, "0.75 eV": 31, "1 eV": 20, "1.25 eV": 20, "1.5 eV": 20, "2 eV": 17, "3 eV": 12, "5 eV": 9.1}, "colour_CIELAB": {"L*": 74, "a*": 2, "b*": 4, "C*": 5}, "sunlight_absorbed_by_an_opaque_piece_percent": 50, "daylight_through_a_10_nm_film_percent": 30, "width_of_hyperbolic_range_eV": 0.0, "absorption_of_a_small_sphere_in_water_um2_per_um3": {"400 to 700 nm": 16, "700 to 1350 nm": 5.8}, "mean_interband_ε2_from_800_to_2500_nm": 26}, "ground_state": {"method": "r²SCAN", "program": "dft", "energy_above_hull_meV_per_atom": 47, "magnetic_order": "none"}, "notes_on_the_results": {"notes": ["The free electrons' plasma energy is 1.95 eV (2.1 along a, 1.4 along b and 2.2 along c). The plasmon is given for light polarised along c, where the crystal conducts best. That polarisation's ε₁ first rises through zero at 0.49 eV, but with an ε₂ of 28 that is too damped to count as a plasmon. The lowest zero that is sharp, or has little loss, is the plasmon at 13.47 eV.", "For light polarised along c, the ε₂ of the transitions between bands is already over 1 at 0.3 eV, the lowest energy that is looked at, so no onset is given. A clear window, in which it stays under 1 just above the plasmon, is looked for only where the plasmon lies under 5 eV.", "At 633 nm, by axis, ε is 7.3 + 17i along a, 0.93 + 17i along b and −0.70 + 19i along c. Depending on the polarisation, it reflects 46% along a, 50% along b and 54% along c, a contrast of 8 points.", "The absorption of a small sphere of it in water has no strong, clear peak between 0.5 and 5 eV, but rises to 52 μm² per μm³ by 5 eV. The sphere's plasmon needs ε₁ near −3.5 and a small ε₂.", "From 3.46 eV to 4.34 eV, ε₁ is negative for one polarisation and positive for another, and that is the widest of several such stretches. But to count as hyperbolic it has to be larger in size than ε₂ in both, and no such range is 0.05 eV wide. Within that stretch it comes nearest at 3.53 eV, where ε is −0.08 + 11i along a, 0.84 + 11i along b and −0.86 + 12i along c."]}, "run_times": {"this_property": ["r²SCAN single point with independent-particle optics (16 atoms, 160 k-points, 40-point k-mesh for the optics, 260 bands, k·p interpolation between the k-points): 4.3 min on 4 vCPUs (AMD EPYC)."]}}